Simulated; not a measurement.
{"step": "CO* → C* + O*", "face": "W(110)", "about": "Part of a network of reactions for the thermal atomic layer deposition of W on itself. The slab was cut from the crystal at rev-vdW-DF2's lattice (a = 3.172 Å), and is 6.7 Å thick, with its lowest 50% of atoms held. In rev-vdW-DF2's tests of this slab with Cl, CO and an adatom, a finer k-mesh than the energies' moved an energy of adsorption by up to 0.04 eV (2.1%), a wider cell (where the site was the same) by 0.010 eV (0.5%), and more held layers by 0.02 eV (0.8%), where the percentages are of those energies' mean size.", "method": "Plane-wave PAW DFT in our DFT code. rev-vdW-DF2 made the structures and vibrations, from starts that learned potentials proposed, and r²SCAN+rVV10, optB88-vdW and RPBE are single points on those structures. optB88-vdW is close kin to rev-vdW-DF2, so their agreement shows little, and RPBE has no dispersion, so it binds large fragments too weakly. A star marks what is adsorbed. Each fragment is alone in its cell on a clean face, where a film that grows is crowded and rough. Energies are electronic, with no zero-point energy unless they say so. The slab is W64, with its lowest 32 atoms held, in a cell of 1.14 nm² by 22.5 Å, with a dipole correction. Its k-mesh is 3×3 for structures and 3×3 for energies, which are extrapolated from a Gaussian smearing of 0.2 eV. Each energy had a search for lower electronic states. rev-vdW-DF2's also tested for a magnet, and the other methods have spin only where it found one. Wavenumbers are with the slab held still, so by the reduced mass the stretch of a bond to one of its atoms is too low, by up to about half where that atom is much the lighter. Reactants and products are each at their lowest found, and apart, from runs that aren't among those timed here. Free molecules and solids were relaxed in rev-vdW-DF2 too, in cells and meshes of their own, and each method has one cutoff for them and the slab. Atoms count as bonded within 1.22 times the sum of their covalent radii plus 0.1 Å, and hollows of different stacking aren't told apart.", "search": "The learned potential PET-MAD began 18 scans and 40 guesses with the bonds half made, and refined the lowest, which it also tried at 24 other places. Another learned potential climbed from 32 copies of the lowest tops. DFT tried 3 of the lowest paths, and a lower one may exist. Moves between sites and conformers are taken to be faster than the step. One calculator jumped between all these structures, which is the likely cause of any warning on its trajectory's energy.", "known_errors": ["Against 15 barriers of small molecules on Ru, Rh, Ir and NiAl, derived from measurements (three are those of functionals that match molecular beams, one of them RPBE), the mean absolute error was 0.41 eV (46% of the mean size) in rev-vdW-DF2, 0.50 (55%) in r²SCAN+rVV10, 0.35 (39%) in optB88-vdW and 0.16 (18%) in RPBE. On average rev-vdW-DF2 put the 7 from the gas 0.56 eV (77%) too low, the 5 splittings on the surface 0.29 eV (31%) too low and the 3 recombinations 0.28 eV (22%) too high. In rev-vdW-DF2, 29 differences between them of over 0.2 eV (0.87 on average) were 58% off, and 86% had the right sign. So rev-vdW-DF2 missed our pass mark (0.2 eV and 25%, with differences under 50% off and 85% right in sign). RPBE met it. Trends between faces are barely tested. No measured case had a halogen, a precursor or a large ligand, or was on Mo or a silicide.", "A random 162 steps were searched again on PET-MAD alone, about three times as hard and from another seed. In rev-vdW-DF2 its top was over 0.1 eV lower (about 14% of a typical barrier) in 24, and that much higher in 11. Only 10 of the lower ones were converged saddles that lead to the products, and those were at most 0.5 eV lower.", "As a test of the program alone, VASP made r²SCAN+rVV10 single points on the same structures for 1099 steps of smaller fragments without spin. Its barriers differed from our DFT code's by a mean 0.004 eV (0.6% of their mean size), and by at most 0.03."], "outcome": "The top is a saddle that was converged on DFT's forces, with a negative curvature along its mode. DFT relaxations from its two sides gave the structures before and after it. Those could stop at 0.05 eV/Å, so either may be a shelf and no true minimum.", "top_above_the_reactants_eV": {"rev-vdW-DF2": 0.64, "r²SCAN+rVV10": 0.7, "optB88-vdW": 0.63, "RPBE": 0.83, "range": "0.20 eV, 29% of their mean size (0.07 eV without RPBE)"}, "top_above_the_free_molecule_eV": {"rev-vdW-DF2": -1.41, "r²SCAN+rVV10": -1.63, "optB88-vdW": -1.31, "RPBE": -0.69, "range": "0.94 eV, 75% of their mean size (0.32 eV without RPBE)", "signs": "agree"}, "reaction_energy_eV": {"rev-vdW-DF2": -1.85, "r²SCAN+rVV10": -2.06, "optB88-vdW": -1.81, "RPBE": -1.53, "range": "0.53 eV, 29% of their mean size (0.25 eV without RPBE)", "signs": "agree"}, "rates": {"about": "By transition-state theory, at kT/h over the highest in free energy of the top and the two sides, with no tunnelling, diffusion or count of equivalent paths. Where two fragments meet, a constant is per site, and is to be multiplied by both coverages. The adsorbate's atoms vibrate harmonically on a rigid slab, with imaginary modes and those under 50 cm⁻¹ raised to that, which understates the entropy of what is loosely bound.", "°C": [200, 300, 400], "forward": {"rev-vdW-DF2_zero_point_change_to_the_top_eV": -0.05, "rev-vdW-DF2_prefactor_over_the_top_at_300_°C_per_s": "2.5e+12", "log10_rate_constant_per_s": {"rev-vdW-DF2": [6.1, 7.2, 8.0], "r²SCAN+rVV10": [5.4, 6.7, 7.5], "optB88-vdW": [6.2, 7.3, 8.0], "RPBE": [4.1, 5.6, 6.6], "range": [2.1, 1.7, 1.4], "range_without_RPBE": [0.8, 0.6, 0.5]}}, "backward": {"rev-vdW-DF2_zero_point_change_to_the_top_eV": -0.04, "rev-vdW-DF2_prefactor_over_the_top_at_300_°C_per_s": "1.2e+13", "log10_rate_constant_per_s": {"rev-vdW-DF2": [-13.0, -8.4, -5.2], "r²SCAN+rVV10": [-15.9, -10.8, -7.2], "optB88-vdW": [-12.6, -8.0, -4.9], "RPBE": [-11.6, -7.2, -4.2], "range": [4.3, 3.6, 3.0], "range_without_RPBE": [3.3, 2.8, 2.3]}}, "from_the_gas": {"about": "Of an ideal gas that is trapped at every collision, and then either leaves or takes this step, on 15 sites a nm².", "collisions_per_site_and_s_at_10_Pa": [15000.0, 14000.0, 13000.0], "log10_chance_per_collision": {"rev-vdW-DF2": [0.0, 0.0, 0.0], "r²SCAN+rVV10": [0.0, 0.0, 0.0], "optB88-vdW": [0.0, 0.0, 0.0], "RPBE": [0.0, 0.0, 0.0], "range": [0.0, 0.0, 0.0], "range_without_RPBE": [0.0, 0.0, 0.0]}}}, "in_rev-vdW-DF2": {"apart": {"CO*": "C to 2 W; O to 1 W", "C*": "C to 5 W", "O*": "O to 3 W"}, "along_the_path": {"before": {"eV_against_the_top_on_the_structures_mesh": -0.52, "parting_C1–O2_Å": 1.38, "bonded": "C to 3 W; O to 2 W"}, "top": {"eV_against_the_top_on_the_structures_mesh": 0.0, "parting_C1–O2_Å": 1.88, "bonded": "C to 3 W; O to 2 W"}, "after": {"eV_against_the_top_on_the_structures_mesh": -1.88, "parting_C1–O2_Å": 2.88, "bonded": "C to 3 W; O to 3 W"}}, "at_the_top": {"bonds_to_the_slab_Å": {"C1–W(s)": [2.01, 2.03, 2.34], "O2–W(s)": [2.0, 2.07]}, "bader_charge_e": -1.74, "bader_charges_e": {"C1": -0.83, "O2": -0.91}, "work_function_eV": {"clean": 5.02, "with_it": 5.22}, "d_band_centre_of_the_bonded_atoms_when_clean_eV": 0.0, "largest_move_of_a_slab_atom_Å": 0.13, "wavenumbers_cm-1": "475i 181 316 495 534 587", "structure_Å": "C1 0.00 0.00 1.27; O2 0.73 -1.71 1.52; W(s) -0.61 -1.90 0.05; W(s) -1.52 0.68 0.11; W(s) 1.34 0.81 0.01; W(s) 2.20 -1.89 0.08"}}, "notes": ["No barrier was sought between the gas and its adsorbed state."], "run_times": ["a search for a fragment's poses with the learned potential PET-MAD (66 atoms): 89 s on 16 vCPUs (AMD EPYC).", "a search for a step's saddles with the learned potential PET-MAD (66 atoms): 958 s on 16 vCPUs (Intel Xeon).", "rev-vdW-DF2 search for a saddle and its ends in our DFT code, with the learned potential PET-MAD choosing the steps, 2 runs (66 atoms): 1,089 to 1,212 s each on 16 vCPUs (Intel Xeon).", "rev-vdW-DF2 relaxation of a slab in our DFT code (64 atoms): 78 s on 16 vCPUs (Intel Xeon).", "rev-vdW-DF2 single point on a slab in our DFT code, with a search for lower electronic states, 3 runs (64 to 66 atoms): 35 to 337 s each on 16 vCPUs (AMD EPYC).", "r²SCAN+rVV10 single point on a slab in our DFT code, with a search for lower electronic states, 2 runs (64 to 66 atoms): 167 to 196 s each on 16 vCPUs (AMD EPYC, Intel Xeon).", "optB88-vdW single point on a slab in our DFT code, with a search for lower electronic states, 2 runs (64 to 66 atoms): 50 to 75 s each on 16 vCPUs (AMD EPYC).", "RPBE single point on a slab in our DFT code, with a search for lower electronic states, 2 runs (64 to 66 atoms): 36 to 63 s each on 16 vCPUs (AMD EPYC, Intel Xeon).", "searches for saddles and their ends with a learned potential, and not DFT (66 atoms): 18 s on one shared H100.", "rev-vdW-DF2 force constants of an adsorbate by finite differences in our DFT code (66 atoms): 289 s on 16 vCPUs (AMD EPYC)."]}